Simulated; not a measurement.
{"step": "CNH2* → NH2* + C*", "face": "TiN(100)", "about": "Part of a network of reactions for the thermal atomic layer deposition of TiN on itself. The slab was cut from the crystal at rev-vdW-DF2's lattice (a = 4.230 Å), and is 6.4 Å thick, with its lowest 50% of atoms held and N and Ti outermost. In rev-vdW-DF2 it had the lowest surface energy of 6 endings with the film's own formula, of 6 low-index faces that aren't polar, each in its smallest cell. In rev-vdW-DF2's tests of this slab with Cl, CO and an adatom, a finer k-mesh than the energies' moved an energy of adsorption by up to 0.03 eV (1.4%), a wider cell (where the site was the same) by 0.010 eV (0.5%), and more held layers by 0.12 eV (6.2%), where the percentages are of those energies' mean size. Its low work function can bring the program's warning of density in the vacuum, but 7.5 Å more vacuum moved the energies of NH₃, NH₂ and Br by under 0.001 eV (0.1% of their binding). Vibrations are taken on a rigid slab, so by the reduced mass the stretch of a bond to one of its N, other than H's, can be a quarter or more too low.", "method": "Plane-wave PAW DFT in our DFT code. rev-vdW-DF2 made the structures and vibrations, from starts that learned potentials proposed, and r²SCAN+rVV10, optB88-vdW and RPBE are single points on those structures. optB88-vdW is close kin to rev-vdW-DF2, so their agreement shows little, and RPBE has no dispersion, so it binds large fragments too weakly. A star marks what is adsorbed. Each fragment is alone in its cell on a clean face, where a film that grows is crowded and rough. Energies are electronic, with no zero-point energy unless they say so. The slab is Ti48N48, with its lowest 48 atoms held, in a cell of 1.07 nm² by 22.5 Å, with a dipole correction. Its k-mesh is 2×2 shifted for structures and 3×3 for energies, which are extrapolated from a Gaussian smearing of 0.2 eV. Each energy had a search for lower electronic states. rev-vdW-DF2's also tested for a magnet, and the other methods have spin only where it found one. Wavenumbers are with the slab held still, so by the reduced mass the stretch of a bond to one of its atoms is too low, by up to about half where that atom is much the lighter. Reactants and products are each at their lowest found, and apart, from runs that aren't among those timed here. Atoms count as bonded within 1.22 times the sum of their covalent radii plus 0.1 Å, and hollows of different stacking aren't told apart.", "search": "The learned potential PET-MAD began 18 scans and 40 guesses with the bonds half made, and refined the lowest, which it also tried at 24 other places. Another learned potential climbed from 32 copies of the lowest tops. DFT tried 1 of the lowest paths, and a lower one may exist. Moves between sites and conformers are taken to be faster than the step. One calculator jumped between all these structures, which is the likely cause of any warning on its trajectory's energy.", "known_errors": ["Against 15 barriers of small molecules on Ru, Rh, Ir and NiAl, derived from measurements (three are those of functionals that match molecular beams, one of them RPBE), the mean absolute error was 0.41 eV (46% of the mean size) in rev-vdW-DF2, 0.50 (55%) in r²SCAN+rVV10, 0.35 (39%) in optB88-vdW and 0.16 (18%) in RPBE. On average rev-vdW-DF2 put the 7 from the gas 0.56 eV (77%) too low, the 5 splittings on the surface 0.29 eV (31%) too low and the 3 recombinations 0.28 eV (22%) too high. In rev-vdW-DF2, 29 differences between them of over 0.2 eV (0.87 on average) were 58% off, and 86% had the right sign. So rev-vdW-DF2 missed our pass mark (0.2 eV and 25%, with differences under 50% off and 85% right in sign). RPBE met it. Trends between faces are barely tested. No measured case had a halogen, a precursor or a large ligand, or was on Mo or a silicide.", "A random 162 steps were searched again on PET-MAD alone, about three times as hard and from another seed. In rev-vdW-DF2 its top was over 0.1 eV lower (about 14% of a typical barrier) in 24, and that much higher in 11. Only 10 of the lower ones were converged saddles that lead to the products, and those were at most 0.5 eV lower.", "As a test of the program alone, VASP made r²SCAN+rVV10 single points on the same structures for 1099 steps of smaller fragments without spin. Its barriers differed from our DFT code's by a mean 0.004 eV (0.6% of their mean size), and by at most 0.03."], "outcome": "The top is a saddle that was converged on DFT's forces, with a negative curvature along its mode. DFT relaxations from its two sides gave the structures before and after it. Those could stop at 0.05 eV/Å, so either may be a shelf and no true minimum.", "top_above_the_reactants_eV": {"rev-vdW-DF2": 0.71, "r²SCAN+rVV10": 0.59, "optB88-vdW": 0.62, "RPBE": 0.76, "range": "0.17 eV, 25% of their mean size (0.12 eV without RPBE)"}, "reaction_energy_eV": {"rev-vdW-DF2": 0.13, "r²SCAN+rVV10": -0.15, "optB88-vdW": -0.01, "RPBE": 0.07, "range": "0.28 eV, of values near zero (0.28 eV without RPBE)", "signs": "differ"}, "rates": {"about": "By transition-state theory, at kT/h over the highest in free energy of the top and the two sides, with no tunnelling, diffusion or count of equivalent paths. Where two fragments meet, a constant is per site, and is to be multiplied by both coverages. The adsorbate's atoms vibrate harmonically on a rigid slab, with imaginary modes and those under 50 cm⁻¹ raised to that, which understates the entropy of what is loosely bound.", "°C": [200, 300, 400], "forward": {"rev-vdW-DF2_zero_point_change_to_the_top_eV": -0.12, "rev-vdW-DF2_prefactor_over_the_top_at_300_°C_per_s": "2.2e+13", "log10_rate_constant_per_s": {"rev-vdW-DF2": [6.9, 8.1, 9.0], "r²SCAN+rVV10": [8.2, 9.2, 9.9], "optB88-vdW": [7.8, 8.9, 9.6], "RPBE": [6.4, 7.7, 8.6], "range": [1.8, 1.5, 1.3], "range_without_RPBE": [1.3, 1.1, 0.9]}}, "backward": {"rev-vdW-DF2_zero_point_change_to_the_top_eV": 0.02, "rev-vdW-DF2_prefactor_over_the_top_at_300_°C_per_s": "1.2e+12", "log10_rate_constant_per_s": {"rev-vdW-DF2": [5.7, 6.8, 7.5], "r²SCAN+rVV10": [4.0, 5.4, 6.4], "optB88-vdW": [5.2, 6.3, 7.2], "RPBE": [4.5, 5.8, 6.7], "range": [1.7, 1.4, 1.1], "range_without_RPBE": [1.7, 1.4, 1.1]}}}, "in_rev-vdW-DF2": {"apart": {"CNH2*": "C to 1 N and 2 Ti; N to 1 Ti", "C*": "C to 1 N and 4 Ti", "NH2*": "N to 1 Ti"}, "along_the_path": {"before": {"eV_against_the_top_on_the_structures_mesh": -0.66, "parting_C1–N2_Å": 1.51, "bonded": "C to 1 N and 2 Ti; N to 1 Ti"}, "top": {"eV_against_the_top_on_the_structures_mesh": 0.0, "parting_C1–N2_Å": 2.21, "bonded": "C to 1 N and 2 Ti; N to 1 Ti"}, "after": {"eV_against_the_top_on_the_structures_mesh": -0.46, "parting_C1–N2_Å": 3.01, "bonded": "C to 1 N and 4 Ti; N to 1 Ti"}}, "at_the_top": {"bonds_to_the_slab_Å": {"C1–N(s)": [1.32], "C1–Ti(s)": [2.22, 2.39], "N2–Ti(s)": [2.04]}, "own_bonds_Å": {"N2–H3": 1.02, "N2–H4": 1.02}, "bader_charge_e": -0.33, "bader_charges_e": {"C1": 0.07, "N2": -1.08, "H3": 0.35, "H4": 0.34}, "work_function_eV": {"clean": 3.17, "with_it": 3.4}, "d_band_centre_of_the_bonded_atoms_when_clean_eV": 0.79, "largest_move_of_a_slab_atom_Å": 0.26, "wavenumbers_cm-1": "237i 157 237 308 445 485 543 577 906 1487 3396 3495", "structure_Å": "C1 0.00 0.00 1.15; N2 -0.78 1.87 2.04; H3 0.03 1.95 2.65; H4 -1.58 1.54 2.59; Ti(s) 1.75 0.57 -0.08; Ti(s) 0.02 -2.05 -0.09; N(s) -0.40 0.15 -0.10; Ti(s) -0.83 2.36 0.06"}}, "run_times": ["a search for a fragment's poses with the learned potential PET-MAD (100 atoms): 247 s on 16 vCPUs (Intel Xeon).", "a search for a step's saddles with the learned potential PET-MAD (100 atoms): 455 s on 16 vCPUs (Intel Xeon).", "rev-vdW-DF2 search for a saddle and its ends in our DFT code, with the learned potential PET-MAD choosing the steps (100 atoms): 1,203 s on 16 vCPUs (Intel Xeon).", "rev-vdW-DF2 relaxation of a slab in our DFT code (96 atoms): 72 s on 16 vCPUs (Intel Xeon).", "rev-vdW-DF2 single point on a slab in our DFT code, with a search for lower electronic states, 3 runs (96 to 100 atoms): 50 to 719 s each on 16 vCPUs (AMD EPYC, Intel Xeon).", "r²SCAN+rVV10 single point on a slab in our DFT code, with a search for lower electronic states, 2 runs (96 to 100 atoms): 131 to 305 s each on 16 vCPUs (AMD EPYC, Intel Xeon).", "optB88-vdW single point on a slab in our DFT code, with a search for lower electronic states, 2 runs (96 to 100 atoms): 91 to 105 s each on 16 vCPUs (Intel Xeon).", "RPBE single point on a slab in our DFT code, with a search for lower electronic states, 2 runs (96 to 100 atoms): 47 to 72 s each on 16 vCPUs (Intel Xeon).", "searches for saddles and their ends with a learned potential, and not DFT (100 atoms): 16 s on one shared H100.", "rev-vdW-DF2 force constants of an adsorbate by finite differences in our DFT code (100 atoms): 468 s on 16 vCPUs (AMD EPYC)."]}